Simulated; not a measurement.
{"formula": "CaF2", "space_group": "Pnma", "property": "point defect", "of": {"defect": "O on F's site", "site": ["F", "4c", 0.479, 0.25, 0.8355]}, "method": {"name": "DD-RSH-CAM supercell at one k-point, with the atoms held where r²SCAN left them after a search in PBEsol, and corrected for its size", "program": "VASP 6.6.1, with our DFT code for the band gap and the permittivities, and pydefect 0.10.1 for the correction", "known_error": "Four deep acceptors' levels were 0.4 to 1.2 eV deeper than measured."}, "notes": ["Only the nearest neighbours are listed, so longer bonds may be left out.", "The remaining notes are on the crystal's structure and ground state.", "A real form can lie above another if it is made at high pressure or temperature. DFT can also misrank two forms, as r²SCAN puts rutile above anatase, and hcp Co above bcc.", "The gap of a halide in r²SCAN is typically 25 to 35% too narrow, by our tests."], "caution": "Some of these results are doubtful; see the notes after them.", "structure": {"cell": {"a": 5.927, "b": 3.563, "c": 6.972}, "sites": [["Ca", "4c", 0.2492, 0.25, 0.111], ["F", "4c", 0.3573, 0.25, 0.426], ["F", "4c", 0.479, 0.25, 0.8355]], "relaxed_in": "r²SCAN", "starting_structure": "a calculated one from the Materials Project"}, "values": {"host_band_gap_eV": 13.63, "stable_charges": [2, 1, 0, -1], "transition_levels": [{"charges": "+2/+1", "above_valence_band_eV": 3.12, "below_conduction_band_eV": 10.51}, {"charges": "+1/0", "above_valence_band_eV": 4.03, "below_conduction_band_eV": 9.6}, {"charges": "0/-1", "above_valence_band_eV": 7.41, "below_conduction_band_eV": 6.21}]}, "ground_state": {"method": "r²SCAN", "program": "our DFT code", "energy_above_hull_meV_per_atom": 35, "magnetic_order": "none"}, "notes_on_the_results": {"notes": ["Charges from +3 to −1 were calculated, in a supercell of 72 atoms whose images lie 9.8 Å apart. There, at one mean-value k-point, away from Γ, VASP relaxed 17 defect structures with PBEsol, and then, with r²SCAN, the best at each charge that the defect held. A relaxation stops, often at its first step in the second functional, once it is predicted to gain under 4 meV more in the first or 8 meV in the second, and that gain is counted. One that runs out of steps may have up to 50 meV left. The size correction (after Kumagai and Oba) uses a static permittivity of 10.0 to 11.6 by axis. Of two sites it is on the one that is lowest at a charge of −1, by 0.05 eV in PBEsol. Its other charges were started only there, and on another site its levels may differ.", "VASP then ran DD-RSH-CAM on five of the defect's structures and on the perfect cell, with the atoms held. Those are the states that were stable in r²SCAN or might become so, and the hybrid hasn't tested any other charge. The valence-band top is the perfect cell's highest level, moved by r²SCAN's step from its k-point to the true top, and the gap of 13.6 eV is DD-RSH-CAM's by our DFT code. DD-RSH-CAM's share of exact exchange falls from 100% at short range to 43% at long range, which is the inverse of the crystal's electronic permittivity, and is half way between at 0.3 Å.", "As the Fermi level rises through the gap, the defect's charge goes from +2 to +1, then 0, then −1. (+2/+1) lies 3.12 eV above the valence-band top and 10.51 eV below the conduction-band bottom. (+1/0) lies 4.03 eV above the valence-band top and 9.60 eV below the conduction-band bottom. (0/−1) lies 7.41 eV above the valence-band top and 6.21 eV below the conduction-band bottom.", "Counting from the valence-band top, the study from r²SCAN's energies, in HSE06's gap of 10.0 eV, has (+2/+1) at 1.03 eV; (+1/0) at 1.71 eV; (0/−1) at 4.25 eV. That puts (+2/+1) 8.99 eV, (+1/0) 8.31 eV and (0/−1) 5.77 eV below HSE06's conduction-band bottom.", "At a charge of −1, it has 5 Ca at 2.25 to 2.51 Å and 5 F at 2.79 to 2.91 Å, where F had 5 Ca at 2.35 to 2.73 Å and 5 F at 2.73 to 2.79 Å. At a charge of 0, with one unpaired electron and 94% of the atoms' spin on one O, it has 5 Ca at 2.50 to 2.65 Å and 7 F at 2.62 to 3.03 Å, where F had 5 Ca at 2.35 to 2.73 Å and 7 F at 2.73 to 2.94 Å. At a charge of +1, it has 4 F at 1.53 to 2.77 Å and 4 Ca at 2.44 to 2.78 Å, where F had 5 Ca at 2.35 to 2.73 Å and 5 F at 2.73 to 2.79 Å (of which 1 Ca is now 3.12 Å away and 1 F is now 3.05 Å away), and lies 0.4 Å off the site, and one F atom has moved 1.5 Å towards the defect's site. At a charge of +2, with one unpaired electron and 84% of the atoms' spin on one O, it has 4 F at 1.49 to 2.61 Å and 3 Ca at 2.50 to 2.79 Å, where F had 5 Ca at 2.35 to 2.73 Å and 5 F at 2.73 to 2.79 Å (of which 2 Ca are now 2.86 to 3.26 Å away and 1 F is now 3.17 Å away), and lies 0.6 Å off the site, and one F atom has moved 1.6 Å towards the defect's site.", "At a charge of +2, DD-RSH-CAM leaves a force of 3.3 eV/Å, net of any in the perfect cell, on an atom, so that state might gain up to some tenths of an eV by relaxing.", "In the study in r²SCAN, the last hole at a charge of +2 and +1 is bound hardly more deeply, if at all, than one that traps itself in the perfect crystal, which gains 1.85 eV with its self-interaction avoided. So it may belong or pass to the host, and those charges may not be stable. In our tests on seven alkali halides, DD-RSH-CAM's gap was within 0.45 eV of the measured one in five, and 0.8 and 1.3 eV too wide in the two fluorides. So this gap may be too wide, and levels may lie nearer one edge or both than is given.", "The remaining notes are on the crystal's structure and ground state.", "The crystal lies 35 meV per atom above another structure of this formula, a measured one (COD 2300449) in space group Fm-3m."]}, "run_times": {"this_property": ["Our DFT code, r²SCAN DFPT permittivity and Born charges with their ground state (12 atoms, 60 k-points, further k-points of its own for the field's response): 5 s on 16 vCPUs (AMD EPYC).", "Our DFT code, RPA@r²SCAN dielectric matrix at one q-point with its ground state (12 atoms, 4 k-points, 1,322 empty bands, 150 eV screening cutoff): 22 s on 16 vCPUs (AMD EPYC).", "Our DFT code, DD-RSH-CAM single point (12 atoms, 32 k-points): 18 s on 16 vCPUs (AMD EPYC).", "Our DFT code, r²SCAN single point (12 atoms, 60 k-points): 6 s on 4 vCPUs (AMD EPYC).", "Our DFT code, HSE06 single point (12 atoms, 32 k-points): 14 s on 16 vCPUs (AMD EPYC).", "Our DFT code, r²SCAN single point with band energies (12 atoms, 160 k-points, bands at 4 k-points): 9 s on 4 vCPUs (AMD EPYC).", "Our DFT code, r²SCAN DFPT Γ-point phonons, permittivity and Born charges with their ground state (12 atoms, 60 k-points, further k-points of its own for the field's response): 15 s on 16 vCPUs (AMD EPYC).", "pydefect, finite-size charge corrections, 22 runs: 2 to 4 s each on 4 vCPUs, summing to 53 s.", "Its runs, timed or not, include those on the perfect crystal, and the semilocal search for the defect's structures."]}}